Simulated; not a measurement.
{"formula": "Na2PtRh2Se6", "space_group": "C2/m", "property": "relaxed structure and formation energy", "method": {"name": "r²SCAN", "program": "dft", "known_error": "On compounds other than oxides and halides in our tests, it missed measured formation enthalpies by 0.06 eV per atom and volumes by 1.6% on average. Its competing phases and elements may have used any of our builds. Put on one zero, their energies agreed within 0.13 meV per atom in nine of ten, but about one magnetic run in fifty ended in another state."}, "notes": ["A learned potential took the relaxation's first steps, and DFT finished it. No distortion of lower symmetry was looked for, except any that an order of spins or orbitals brings, so the crystal may be unstable against one.", "The values with spin–orbit coupling rest on a further run, with no atom moved. All the others leave it out.", "The hull is built from a list of measured and predicted phases of these elements, in the same method. Most of those were relaxed by a learned potential and then loosely by DFT, which in a few left the potential's cell as it was.", "In our tests the cohesive energies of 22 transition metals missed by 0.4 eV per atom on average, and a compound carries its elements' errors in proportion.", "A label such as Se1 counts that element's sites, in the structure's order.", "The formation energy is relative to bcc Na, fcc Pt, fcc Rh and trigonal Se.", "Our list of phases has no other structure of this formula, so none was compared."], "structure": {"cell": {"a": 6.472, "b": 11.236, "c": 7.099, "beta": 107.47}, "sites": [["Na", "4g", 0, 0.1637, 0], ["Pt", "2c", 0, 0, 0.5], ["Rh", "4h", 0, 0.3322, 0.5], ["Se", "4i", 0.2713, 0, 0.308], ["Se", "8j", 0.229, 0.1677, 0.6883]], "relaxed_in": "r²SCAN", "before_relaxation": {"source": "a calculated one from the Alexandria database", "space_group": "C2/m", "cell": {"a": 6.554, "b": 11.386, "c": 7.122, "beta": 107.68}, "sites": [["Na", "4g", 0, 0.1629, 0], ["Pt", "2c", 0, 0, 0.5], ["Rh", "4h", 0, 0.3322, 0.5], ["Se", "4i", 0.2722, 0, 0.3104], ["Se", "8j", 0.2286, 0.168, 0.686]]}}, "values": {"formation_energy_eV_per_atom": -0.735, "energy_above_hull_meV_per_atom": 11, "cohesive_energy_eV_per_atom": 3.81, "band_gap_eV": 0.97, "gap_is_direct": false, "least_direct_gap_eV": 1.13, "density_g_per_cm3": 6.21, "volume_Å3_per_atom": 22.38, "magnetic_order": "none", "formation_energy_with_spin_orbit_eV_per_atom": -0.731, "band_gap_with_spin_orbit_eV": 0.93, "least_direct_gap_with_spin_orbit_eV": 1.07, "dimensions_of_bonding": 3, "is_polar": false, "nearest_neighbours_Å": {"Rh–Se": 2.49, "Pt–Se": 2.52, "Na–Se": 2.99}, "neighbours": {"Na": "6 Se (2 at 2.99, 2 at 3.01 and 2 at 3.04 Å) [NaSe₆ octahedron, angles 76 to 104°]", "Pt": "6 Se (4 at 2.52 and 2 at 2.53 Å) [PtSe₆ octahedron, angles 83 to 97°]", "Rh": "6 Se (2 at 2.49, 2 at 2.50 and 2 at 2.53 Å) [RhSe₆ octahedron, angles 84 to 96°]", "Se1": "1 Pt at 2.53 Å, 2 Rh at 2.53 Å and 2 Na at 2.99 Å", "Se2": "2 Rh at 2.49 and 2.50 Å, 1 Pt at 2.52 Å and 2 Na at 3.01 and 3.04 Å"}, "shortest_distances_of_other_pairs_Å": {"Na–Na": 3.68, "Rh–Rh": 3.73, "Pt–Rh": 3.73, "Na–Pt": 4.0}, "lowest_mixture_of_other_formulas": [{"formula": "NaRhSe2", "space_group": "P-3m1", "share_of_atoms": 0.727, "formation_energy_eV_per_atom": -0.854, "structure_is_from": "Alexandria"}, {"formula": "PtSe2", "space_group": "P-3m1", "share_of_atoms": 0.273, "formation_energy_eV_per_atom": -0.458, "structure_is_from": "the Materials Project"}], "energy_above_that_mixture_meV_per_atom": 11}, "notes_on_the_results": {"notes": ["Through its 6 Se, Na shares edges with 3 Na, 2 Pt and 4 Rh, and corners with 2 Pt and 4 Rh. Through its 6 Se, Pt shares edges with 4 Na and 6 Rh, and corners with 4 Na. Through its 6 Se, Rh shares edges with 4 Na, 3 Pt and 3 Rh, and corners with 4 Na.", "No moments survive from a start with parallel spins.", "The band gap is indirect, from the zone-boundary point k = (0, 1, 0) to a point near k = (0.26, 0.77, 0.22). The least direct gap lies at a point near k = (0.24, 0.72, 0.22). Here k is in the reciprocal axes of the conventional cell.", "At its size, the gap in r²SCAN is typically 20 to 40% too narrow, by our tests, and can be under half the real one."]}, "run_times": {"relaxation_and_ground_state": ["The learned potential PET-MAD, first guess at the structure, which DFT may not use (11 atoms): 11 s on 4 vCPUs (AMD EPYC).", "r²SCAN single point, 3 runs (11 atoms): from 11 s (3×3×3 k-mesh) to 42 s (160 k-points) on 4 vCPUs (Intel Xeon), summing to 79 s.", "r²SCAN relaxation (11 atoms, 36 k-points, 6 steps): 22 s on 4 vCPUs (Intel Xeon).", "r²SCAN single point with band energies, 3 runs (11 atoms, 36 k-points): from 9 s (bands at 109 k-points) to 20 s (bands at 101 k-points) on 16 vCPUs, summing to 46 s.", "r²SCAN single point with band energies (11 atoms, 36 k-points, bands at 34 k-points): 26 s on 4 vCPUs (Intel Xeon).", "r²SCAN+SOC single point with band energies (11 atoms, 3×3×3 k-mesh, bands at 14 k-points): 7 s on 16 vCPUs (AMD EPYC).", "Together these used 23 vCPU-minutes."]}}